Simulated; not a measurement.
{"formula": "LiCl", "space_group": "Fm-3m", "property": "the elastic constants, and the bulk, shear and Young's moduli", "method": {"name": "small strains, starting from the crystal as relaxed in vdW-DF2", "program": "VASP 6.6.1", "run_in": "vdW-DF2", "as_run": ["VASP strained the relaxed crystal, in vdW-DF2."], "in_general": "The cell is strained slightly along each independent direction, its atoms are relaxed, and the elastic constants are read from the stresses, in the ground state's own method and magnetic order. The moduli are Hill's means for a dense polycrystal at 0 K. They say how a perfect crystal gives at first, and nothing of when it yields or breaks. Our DFT code, VASP or ABINIT gives the forces and stresses, and our own scripts fit the constants to them. Outside our DFT code they also relax the atoms, and they correct VASP's stress for its cutoff."}, "notes": ["VASP strained the relaxed crystal, in vdW-DF2."], "structure": {"cell": {"a": 5.199}, "sites": [["Li", "4a", 0, 0, 0], ["Cl", "4b", 0.5, 0.5, 0.5]], "relaxed_in": "vdW-DF2", "starting_structure": "a measured one from the Crystallography Open Database"}, "values": {"bulk_modulus_in_GPa": 33, "shear_modulus_in_GPa": 20, "Young's_modulus_in_GPa": 49}, "notes_on_the_results": {"notes": ["Elastic constants in GPa (atoms relaxed under strains of about 1%): C₁₁ = 49.9, C₁₂ = 24.0, C₄₄ = 25.9.", "A polycrystal, by Hill's mean: bulk modulus 32.6 GPa, shear modulus 19.6 GPa, Young's modulus 49.0 GPa, Poisson's ratio 0.25."]}, "run_times": {"this_calculation": ["The learned potential PET-OMat, finite-difference Hessian to precondition DFT's relaxation, 2 runs (2 atoms): 1 s each on 4 vCPUs (AMD EPYC).", "VASP, vdW-DF2 relaxation in a fixed cell for the elastic constants, 2 runs (2 atoms, 8×8×8 k-mesh, 1 step): 13 to 24 s each on 16 vCPUs.", "Together these used 10 vCPU-minutes."]}}